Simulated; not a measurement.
{"formula": "Na3In2RhO6", "space_group": "C2/m", "property": "electric field gradients and quadrupole couplings", "method": {"name": "r²SCAN", "program": "dft", "known_error": "In our tests on 74 crystals, 83 quadrupole couplings of various elements lay typically 10% from the measured ones, and within 25% four times in five, though small ones can be far off."}, "notes": ["The gradients are for atoms at rest. Vzz is the tensor's principal value of largest size. A coupling is the size of eQVzz/h, for the isotope's tabulated quadrupole moment Q (Stone, IAEA, INDC(NDS)-0833, 2021). A site's number counts its element's sites in the structure's order.", "Spin–orbit coupling is left out, which can move the gradients at and beside In. In our tests it moved some heavy elements' by next to nothing, and Bi's in Bi₂Se₃ by over half.", "The remaining notes are on the crystal's structure and ground state.", "The gap of an oxide of Zn, Cd, In or tetravalent Sn in r²SCAN is often half the real one."], "values": {"sites": {"Na1": {"Vzz_1e21_V_per_m2": -0.94, "asymmetry": 0.79, "isotope": "23Na", "quadrupole_coupling_size_MHz": 2.35, "highest_NQR_line_MHz": 1.29}, "Na2": {"Vzz_1e21_V_per_m2": -0.74, "asymmetry": 0.14, "isotope": "23Na", "quadrupole_coupling_size_MHz": 1.86, "highest_NQR_line_MHz": 0.935}, "In": {"Vzz_1e21_V_per_m2": 5.96, "asymmetry": 0.08, "Vzz_axis": "at 60° to its shortest bond (to O)", "isotope": "115In", "quadrupole_coupling_size_MHz": 111, "highest_NQR_line_MHz": 18.5}, "Rh": {"Vzz_1e21_V_per_m2": -1.98, "asymmetry": 0.16}, "O1": {"Vzz_1e21_V_per_m2": 4.99, "asymmetry": 0.68, "isotope": "17O", "quadrupole_coupling_size_MHz": 3.09, "highest_NQR_line_MHz": 0.862}, "O2": {"Vzz_1e21_V_per_m2": 4.9, "asymmetry": 0.58, "isotope": "17O", "quadrupole_coupling_size_MHz": 3.04, "highest_NQR_line_MHz": 0.861}}}, "structure": {"cell": {"a": 5.533, "b": 9.577, "c": 5.661, "beta": 108.91}, "sites": [["Na", "2a", 0, 0, 0], ["Na", "4g", 0, 0.3387, 0], ["In", "4h", 0, 0.167, 0.5], ["Rh", "2d", 0, 0.5, 0.5], ["O", "4i", 0.2493, 0, 0.7086], ["O", "8j", 0.2298, 0.3402, 0.7113]], "relaxed_in": "r²SCAN", "starting_structure": "a calculated one from the Alexandria database"}, "ground_state": {"method": "r²SCAN", "program": "dft", "energy_above_hull_meV_per_atom": 9, "magnetic_order": "none"}, "notes_on_the_results": {"notes": ["By Löwdin's projections, In's p orbital along the axis of Vzz holds 0.42 electrons, and the two across it 0.42 each on average. These counts move charge from anions to cations, so they compare only between sites with like neighbours, and to about 0.03 electron. In our tests an imbalance of under 0.2 electron followed the gradient poorly."]}, "run_times": {"this_property": ["r²SCAN single point with electric field gradients (12 atoms, 256 k-points): 19 s on 4 vCPUs (Intel Xeon).", "r²SCAN single point (12 atoms, 256 k-points): 32 s on 4 vCPUs (Intel Xeon).", "Together these used 3.4 vCPU-minutes."]}}